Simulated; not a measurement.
{"formula": "SiC", "space_group": "R3m", "property": "lattice thermal conductivity", "of": {"temperature_K": 600}, "method": {"name": "the phonons' Boltzmann equation with three-phonon, four-phonon and isotope scattering, and wave-like tunnelling between branches, on forces from r²SCAN", "program": "Our DFT code, phono3py 4.13 and FourPhonon 1.3, with our own scripts for the force constants", "known_error": "In our test of r²SCAN near 300 K on 44 crystals that are bonded in three dimensions, it lay typically 13% above single crystals' measured values and 50% above polycrystals', and one in ten was off by a factor of 2."}, "notes": ["The conductivity is a mean over directions, for the perfect lattice as it is at 0 K, whether or not that survives to this temperature.", "The force constants were fitted to the forces in 142 randomly displaced supercells, with Born charges found by perturbation theory in our DFT code with r²SCAN.", "The strongest bonds set the cubic forces' share, which says little of a loosely held atom.", "The carriers' medians are weighted by the heat that each mode carries, and that of the free path needn't be the product of the other two. These medians follow whichever modes still carry the heat, so more scattering can raise them.", "Branches are counted from the lowest at each wavevector.", "The phonons' mesh has 867 wavevectors, and a listed mode's share of the heat is that of all its equivalent wavevectors together. The modes nearest Γ also stand for the longer waves that the mesh misses, so their shares, and those of the lowest frequencies, depend on the mesh.", "Tunnelling between branches is in the conductivity, and is left out of the shares of the heat and of the medians. Tunnelling isn't calculated again for any figure in grains, with one isotope or without four-phonon scattering.", "The grains' walls are taken to scatter every phonon.", "Wavevectors q are in the reciprocal axes of the conventional cell.", "The remaining notes are on the crystal's structure and ground state.", "The gap in r²SCAN is typically 20 to 30% too narrow, by our tests."], "caution": "The crystal's structure or ground state is in some doubt; see the notes after the results.", "structure": {"cell": {"a": 3.078, "c": 37.775}, "sites": [["Si", "3a", 0, 0, 0], ["Si", "3a", 0, 0, 0.1334], ["Si", "3a", 0, 0, 0.2668], ["Si", "3a", 0, 0, 0.5334], ["Si", "3a", 0, 0, 0.7334], ["C", "3a", 0, 0, 0.05], ["C", "3a", 0, 0, 0.1833], ["C", "3a", 0, 0, 0.3167], ["C", "3a", 0, 0, 0.5835], ["C", "3a", 0, 0, 0.7835]], "relaxed_in": "r²SCAN", "starting_structure": "a calculated one from the Materials Project"}, "values": {"conductivity_W_per_m_K": 140, "conductivity_by_axis_W_per_m_K": {"a": 150, "b": 150, "c": 120}, "isotopically_pure_conductivity_W_per_m_K": 150, "conductivity_in_100_nm_grains_W_per_m_K": 62, "lattice_thermal_diffusivity_mm2_per_s": 42, "isochoric_heat_capacity_MJ_per_m3_K": 3.33, "heat_carriers": {"median_free_path_nm": 130, "median_speed_km_per_s": 7.0, "median_lifetime_ps": 17, "percent_of_heat_capacity_that_carries_half_the_heat": 1.8}, "frequency_below_which_heat_is_carried_cm-1": {"50%": 199, "90%": 400}, "percent_of_heat_by_frequency_cm-1": {"0 to 100": 18, "100 to 150": 16, "150 to 200": 16, "200 to 250": 9, "250 to 300": 14, "300 to 350": 10, "350 to 400": 6, "400 to 450": 4, "450 to 500": 2, "over 500": 4}, "percent_of_heat_by_branch": {"1": 21, "2": 19, "3": 13, "4": 11, "5": 9, "6": 4, "7 to 30": 24}, "modes_that_carry_the_most_heat": [{"branch": 2, "at": "q = (1/17, 0, 0)", "equivalent_wavevectors": 6, "frequency_cm-1": 58, "speed_km_per_s": 7.7, "lifetime_ps": 260, "percent_of_heat": 4.8}, {"branch": 1, "at": "q = (1/17, 0, 0)", "equivalent_wavevectors": 6, "frequency_cm-1": 53, "speed_km_per_s": 7.2, "lifetime_ps": 280, "percent_of_heat": 4.7}, {"branch": 4, "at": "q = (0, 1/17, 1)", "equivalent_wavevectors": 6, "frequency_cm-1": 137, "speed_km_per_s": 12, "lifetime_ps": 66, "percent_of_heat": 3.0}, {"branch": 4, "at": "q = (1/17, 0, 1)", "equivalent_wavevectors": 6, "frequency_cm-1": 139, "speed_km_per_s": 12, "lifetime_ps": 60, "percent_of_heat": 2.8}, {"branch": 5, "at": "q = (1/17, 1/17, 1)", "equivalent_wavevectors": 12, "frequency_cm-1": 184, "speed_km_per_s": 11, "lifetime_ps": 35, "percent_of_heat": 2.2}, {"branch": 3, "at": "q = (1/17, 0, 0)", "equivalent_wavevectors": 6, "frequency_cm-1": 94, "speed_km_per_s": 13, "lifetime_ps": 40, "percent_of_heat": 2.0}, {"branch": 2, "at": "q = (0, 0, 1)", "equivalent_wavevectors": 2, "frequency_cm-1": 63, "speed_km_per_s": 7.0, "lifetime_ps": 240, "percent_of_heat": 1.8}, {"branch": 1, "at": "q = (0, 0, 1)", "equivalent_wavevectors": 2, "frequency_cm-1": 63, "speed_km_per_s": 7.0, "lifetime_ps": 240, "percent_of_heat": 1.8}], "heat_capacity_weighted_anharmonic_linewidth_percent_of_frequency": 0.37, "cubic_forces_at_classical_thermal_displacements_percent_of_harmonic": 15, "four_phonon_percent_of_heat_carrying_phonons_scattering": 3, "tunnelling_percent_of_conductivity": 1}, "ground_state": {"method": "r²SCAN", "program": "our DFT code", "energy_above_hull_meV_per_atom": 0, "magnetic_order": "none"}, "notes_on_the_results": {"notes": ["The conductivity would be 4% higher without four-phonon scattering, and 4% lower in the relaxation-time approximation.", "Our own correction for the longest sound waves, which phono3py's mesh samples poorly, gives 10% of the conductivity.", "A separate calculation of its harmonic spectrum, by frozen waves, found no imaginary mode at its own wavevectors.", "The remaining notes are on the crystal's structure and ground state.", "Another structure of this formula is level with the crystal within the error of its estimate. The estimate rests on a stored DFT result in VASP's r²SCAN, shifted by a fit to the scale of our DFT code's r²SCAN. Only the shift depends on a structure that a learned potential relaxed."]}, "run_times": {"this_property": ["Drawing of randomly displaced supercells: 2 s on 4 vCPUs (Intel Xeon).", "Our DFT code, r²SCAN single point, 110 runs: from 4 s (50 atoms, 12 k-points) to 11 s (50 atoms, 24 k-points) on 16 vCPUs (AMD EPYC), summing to 12 min.", "Our DFT code, r²SCAN single point, 36 runs (30 atoms): from 6 s (18 k-points) to 12 s (24 k-points) on 4 vCPUs (AMD EPYC), summing to 5.2 min.", "Our DFT code, r²SCAN DFPT permittivity and Born charges with their ground state (10 atoms, 121 k-points, 256-point k-mesh for the density and further k-points of its own for the field's response): 13 s on 16 vCPUs (AMD EPYC).", "phono3py and FourPhonon, phonon Boltzmann transport with three-phonon scattering and randomly sampled four-phonon processes, after a fit of force constants to given forces (10 atoms, 867 three-phonon q-points): 2.9 min on 16 vCPUs (Intel Xeon).", "Together these used 4.4 vCPU-hours."]}}